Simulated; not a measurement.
{"formula": "MgSO3", "space_group": "Pnma", "property": "spin–orbit splittings at the band edges", "method": {"name": "r²SCAN with spin–orbit coupling", "program": "dft", "known_error": "In our tests on 11 semiconductors with no atom heavier than tellurium, r²SCAN's split-off energies were typically 5% under the measured ones (in Carrier and Wei, arXiv:cond-mat/0403409), while its gaps are usually too narrow, and its spin splittings have had only one test against measurement (Sakano et al., arXiv:1205.3005)."}, "notes": ["The bands, and so the gap, were made self-consistent with spin–orbit coupling, with no atom moved.", "The crystal has an inversion, which with time reversal keeps every level twofold, so no band's spins are split.", "Coordinates of k are in the reciprocal axes of the conventional cell.", "The remaining notes are on the crystal's structure and ground state.", "The gap in r²SCAN is typically 20 to 30% too narrow, by our tests."], "caution": "The crystal's structure or ground state is in some doubt; see the notes after the results.", "values": {"r²SCAN_gap_without_the_coupling_eV": 5.53, "r²SCAN_gap_with_the_coupling_eV": 5.53, "valence_top_at": "near k = (0, 0, 0.46)", "conduction_bottom_at": "Γ", "valence_spin_splitting_meV": 0, "valence_spin_splitting_coefficient_α_eV_Å": 0, "conduction_spin_splitting_meV": 0, "conduction_spin_splitting_coefficient_α_eV_Å": 0}, "structure": {"cell": {"a": 9.533, "b": 5.811, "c": 4.596}, "sites": [["Mg", "4c", 0.2181, 0.25, -0.1111], ["S", "4c", 0.391, 0.25, 0.3782], ["O", "4c", 0.0467, 0.25, 0.1439], ["O", "8d", 0.1632, 0.549, 0.6871]], "relaxed_in": "r²SCAN", "starting_structure": "a calculated one from the Alexandria database"}, "ground_state": {"method": "r²SCAN", "program": "dft", "energy_above_hull_meV_per_atom": 124, "magnetic_order": "none"}, "notes_on_the_results": {"notes": ["Without the coupling, neither edge is a threefold level that lies clear of the other bands, so no split-off energy is given.", "The remaining notes are on the crystal's structure and ground state.", "The crystal's relaxation moved far from the starting structure.", "Another structure of this formula, one from the Materials Project in space group R-3, lies 48 meV per atom below the crystal."]}, "run_times": {"this_property": ["r²SCAN+SOC single point with band energies (20 atoms, 36 k-points, with a search for the band edges over many further k-points): 15 s on 16 vCPUs (Intel Xeon)."]}}